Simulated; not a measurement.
{"formula": "La2Cu2Al", "space_group": "C2/c", "property": "vacancy", "of": {"defect": "Al vacancy", "ends_as": "Cu on Al's site beside a vacancy of Cu", "charge": 0}, "method": {"name": "r²SCAN supercell, relaxed in a fixed cell", "program": "dft", "known_error": "In 25 pure metals the vacancy's energy was 0.3 eV from the measured one on average and up to 1.1 eV off; no alloy or metallic compound was checked, and of magnetic compounds only two oxides, whose O vacancies were 0.3 and 0.9 eV too high."}, "notes": ["It is in a supercell of 60 atoms that repeats every 9.9 Å.", "In the compound the chemical potential of Al is at most its element's, and wherever it is lower, the vacancy costs less by as much."], "values": {"formation_energy_with_its_atom_put_in_its_element_eV": 1.48, "the_same_with_no_atom_moved_eV": 2.33, "element_as": "fcc Al (space group Fm-3m)", "change_of_net_moment_muB": 0.0}, "structure": {"cell": {"a": 9.94, "b": 5.732, "c": 8.211, "beta": 105.33}, "sites": [["La", "8f", 0.1476, 0.1557, 0.1508], ["Cu", "8f", 0.1365, 0.3627, 0.4975], ["Al", "4e", 0, 0.6449, 0.25]], "relaxed_in": "r²SCAN", "starting_structure": "a calculated one from the Alexandria database"}, "ground_state": {"method": "r²SCAN", "program": "dft", "energy_above_hull_meV_per_atom": 17, "magnetic_order": "none"}, "notes_on_the_results": {"notes": ["Relaxing moves the nearest atoms: 4 Cu by between 2.48 Å inwards and 0.08 Å outwards. One Cu atom moves into the empty site and leaves its own, so the defect is an antisite beside a vacancy of Cu. The distances that shorten by 0.4 Å or more, to under 3.6 Å, are 1 Cu–La from 6.00 to 3.25 Å, 1 Cu–La from 5.32 to 3.27 Å, 1 Cu–La from 5.22 to 3.29 Å, 1 Cu–Cu from 4.25 to 2.64 Å, 1 Cu–La from 5.38 to 3.39 Å and 1 Cu–Cu from 4.40 to 2.66 Å.", "A learned potential (PET-OMat) gave DFT its first guess. It also pushed the atoms around this vacancy to look for other minima, and the lowest that it reached in that way led DFT to the form that counts. Such a search can miss a still lower one. Also relaxed: the same site from its first guess, 0.64 eV higher (its largest move is Cu's 0.27 Å). That comparison is only on the relaxation's coarser k-points.", "The remaining notes are on the crystal's structure and ground state.", "Another structure of this formula, one from Alexandria in space group Immm, lies 7 meV per atom below the crystal."]}, "run_times": {"this_property": ["The learned potential PET-OMat, relaxations of a supercell with a vacancy (59 atoms, 1 defect position): 42 s on 16 vCPUs (AMD EPYC).", "r²SCAN relaxation in a fixed cell, 3 runs (12 k-points): from 55 s (59 atoms, 5 steps) to 3.4 min (59 atoms, 6 steps) on 16 vCPUs, summing to 5.7 min.", "r²SCAN single point, 7 runs: from 30 s (59 atoms, 12 k-points) to 6.4 min (59 atoms, 120 k-points) on 16 vCPUs, summing to 22 min.", "r²SCAN single point (10 atoms, 72 k-points): 11 s on 4 vCPUs (Intel Xeon).", "Together these used 7.5 vCPU-hours.", "Its runs, timed or not, include those on the perfect crystal, but not any shared ones behind its element's energy."]}}